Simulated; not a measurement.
{"fragment": "BCl2", "formula": "BCl2", "face": "Rh(100)", "about": "Part of a network of reactions for the thermal atomic layer deposition of Rh on itself. The slab was cut from the crystal at rev-vdW-DF2's lattice (a = 3.811 Å), and is 7.6 Å thick, with its lowest 60% of atoms held. In rev-vdW-DF2 its surface energy is 14% above that of the lowest face that was tried, (111). In rev-vdW-DF2's tests of this slab with Cl, CO and an adatom, a finer k-mesh than the energies' moved an energy of adsorption by up to 0.01 eV (0.6%), a wider cell (where the site was the same) by 0.007 eV (0.4%), and more held layers by 0.02 eV (1.1%), where the percentages are of those energies' mean size.", "method": "Plane-wave PAW DFT. rev-vdW-DF2 made the structures and vibrations, from starts that learned potentials proposed, and r²SCAN+rVV10, optB88-vdW and RPBE are single points on those structures. optB88-vdW is close kin to rev-vdW-DF2, so their agreement shows little, and RPBE has no dispersion, so it binds large fragments too weakly. A star marks what is adsorbed. Each fragment is alone in its cell on a clean face, where a film that grows is crowded and rough. Energies are electronic, with no zero-point energy unless they say so. The slab is Rh80, with its lowest 48 atoms held, in a cell of 1.16 nm² by 25 Å, with a dipole correction. Its k-mesh is 2×2 shifted for structures and 3×3 for energies, which are extrapolated from a Gaussian smearing of 0.2 eV. Each energy had a search for lower electronic states. rev-vdW-DF2's also tested for a magnet, and the other methods have spin only where it found one. Free molecules and solids were relaxed in rev-vdW-DF2 too, in cells and meshes of their own, and each method has one cutoff for them and the slab. Atoms count as bonded within 1.22 times the sum of their covalent radii plus 0.1 Å, and hollows of different stacking aren't told apart. Wavenumbers are with the slab held still, so by the reduced mass the stretch of a bond to one of its atoms is too low, by up to about half where that atom is much the lighter.", "search": "The learned potential PET-MAD relaxed 112 starts, which were made by docking it at random sites. It then tried 64 changes to the lowest. Another learned potential relaxed 144 more starts. DFT relaxed 5 of the proposed structures.", "known_errors": ["Against 9 binding energies of H, O and small molecules on Ru, Rh and Ir, derived from measurements, the mean absolute error was 0.33 eV (29% of the mean size) in rev-vdW-DF2, 0.49 (43%) in r²SCAN+rVV10, 0.33 (29%) in optB88-vdW and 0.29 (25%) in RPBE. In rev-vdW-DF2, all of them were too strong. RPBE's error is mostly that of NH₃ and two alkanes, which it binds too weakly or not at all. In rev-vdW-DF2, 7 differences between them of over 0.2 eV (0.61 on average) were 25% off, and 100% had the right sign. So rev-vdW-DF2 missed our pass mark (0.2 eV and 25%, with differences under 50% off and 85% right in sign). Trends between faces are barely tested. No measured case had a halogen, a precursor or a large ligand, or was on Mo or a compound.", "A random 75 early fragments were searched again, about three times as hard and from another seed. In rev-vdW-DF2 that found a state over 0.1 eV lower (3% of a mean formation energy) in 6 of them, by at most 0.8 eV. The larger ones among them had had about 50 to 65 starts on PET-MAD, where later ones have 112."], "first_starts_that_became_something_else_on_PET-MAD": {"BCl* + Cl*": 104, "B* + 2 Cl*": 4}, "formation_energy_eV": {"reaction": "2 HCl(g) + BH3(g) → BCl2* + 2.5 H2(g)", "rev-vdW-DF2": -3.49, "r²SCAN+rVV10": -3.77, "optB88-vdW": -3.43, "RPBE": -2.41, "range": "1.36 eV, 42% of their mean size (0.34 eV without RPBE)", "signs": "agree"}, "in_rev-vdW-DF2": {"bonded": "B to 2 Rh; Cl to 2 Rh", "bonds_to_the_slab_Å": {"B2–Rh(s)": [2.09, 2.09], "Cl3–Rh(s)": [2.47, 2.47]}, "own_bonds_Å": {"Cl1–B2": 1.77, "B2–Cl3": 2.01}, "bader_charge_e": -0.11, "bader_charges_e": {"Cl1": -0.67, "B2": 1.02, "Cl3": -0.47}, "work_function_eV": {"clean": 5.37, "with_it": 5.41}, "d_band_centre_of_the_bonded_atoms_when_clean_eV": -1.7, "largest_move_of_a_slab_atom_Å": 0.09, "wavenumbers_cm-1": "61 69 131 131 193 226 336 389 802", "poses_and_their_eV_above_it_on_the_structures_mesh": [["B to 2 Rh; Cl to 2 Rh", 0.0], ["Cl to 2 Rh; B to 2 Rh", 0.0]], "structure_Å": "Cl1 0.00 0.00 3.14; B2 -0.92 0.00 1.62; Cl3 -2.88 0.00 2.04; Rh(s) -0.58 -1.33 0.04; Rh(s) -0.58 1.32 0.04; Rh(s) -3.28 -1.41 0.06; Rh(s) -3.28 1.41 0.06"}, "doubts": ["Some of these results are doubtful; see the notes after them."], "notes_on_the_results": {"doubts": ["In DFT 1 of its 5 starts didn't stay whole, and the lowest of those became BCl* + Cl*, so this minimum may be a high and short-lived one, whose energy is no guide to how strongly the face binds it."]}, "run_times": ["a search for a fragment's poses with the learned potential PET-MAD (83 atoms): 562 s on 16 vCPUs (AMD EPYC).", "relaxations with a learned potential, and not DFT (83 atoms): 15 s on one shared H100.", "rev-vdW-DF2 relaxation of a slab, 6 runs (80 to 83 atoms): 67 to 268 s each on 16 vCPUs (AMD EPYC, Intel Xeon).", "rev-vdW-DF2 single point on a slab, with a search for lower electronic states, 3 runs (80 to 83 atoms): 36 to 521 s each on 16 vCPUs (AMD EPYC, Intel Xeon).", "r²SCAN+rVV10 single point on a slab, with a search for lower electronic states, 2 runs (80 to 83 atoms): 157 to 494 s each on 16 vCPUs (AMD EPYC, Intel Xeon).", "optB88-vdW single point on a slab, with a search for lower electronic states, 2 runs (80 to 83 atoms): 97 to 129 s each on 16 vCPUs (Intel Xeon).", "RPBE single point on a slab, with a search for lower electronic states, 2 runs (80 to 83 atoms): 55 to 153 s each on 16 vCPUs (AMD EPYC, Intel Xeon).", "rev-vdW-DF2 force constants of an adsorbate by finite differences in the DFT code (83 atoms): 852 s on 16 vCPUs (Intel Xeon)."]}